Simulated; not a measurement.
{"formula": "CuInS2", "space_group": "I-42d", "property": "Pockels effect", "method": {"name": "r²SCAN perturbation theory for χ⁽²⁾, the Raman tensors, the Born charges and the vibrations at Γ, in a clamped cell at 0 K and at low optical frequency", "program": "The DFT code, with our own scripts for combining those by Veithen, Gonze and Ghosez's formula", "known_error": "The error of these figures isn't known, since our tests against measurement counted no such run."}, "notes": ["Where copper's 3d shell is filled, it lies too high in r²SCAN, which tends to make the gap far too narrow, so the electrons' response may be several times too large.", "The remaining notes are on the crystal's structure and ground state.", "r²SCAN puts Cu's and Ag's filled d levels too high, so such a compound's gap is typically 0.6 to 1.1 eV too narrow, and can close."], "caution": "Some of these results are doubtful; see the notes after them.", "values": {"largest_r_pm_per_V": null, "largest_n3r_pm_per_V": null, "largest_n3r_over_the_permittivity_along_the_field_pm_per_V": null}, "structure": {"cell": {"a": 5.521, "c": 11.132}, "sites": [["Cu", "4a", 0, 0, 0], ["In", "4b", 0, 0, 0.5], ["S", "8d", 0.2217, 0.25, 0.125]], "relaxed_in": "r²SCAN", "starting_structure": "a measured one from the Crystallography Open Database"}, "ground_state": {"method": "r²SCAN", "program": "dft", "energy_above_hull_meV_per_atom": 0, "magnetic_order": "none"}, "notes_on_the_results": {"notes": ["This run failed a check, so its figures are only in these notes, as calculated, and aren't given as values. In r²SCAN the least direct gap is only 0.36 eV, which is too small for us to rely on a response of third order.", "The electrons' response keeps r²SCAN's own gap, which is about 0.4 eV on its k-mesh, though a mesh can miss the band edges. The cell is clamped, as above its acoustic resonances, so the part that a piezoelectric strain adds is left out.", "r in pm/V, with its electrons' and its ions' parts in brackets, and x, y and z along a, b and c: r₆₃ = −0.87 (+0.73, −1.61), r₄₁ = −0.70 (+0.76, −1.46), and symmetry gives the rest.", "The largest coefficient for any polarisation of the light and direction of the field is 0.90 pm/V, for light polarised at θ = 65° from z and φ = 45° from x, and a field at θ = 37° from z and φ = 45° from x. The clamped permittivity along that field is 12.3.", "Of that coefficient, taken as positive, the electrons give −0.83 pm/V and the ions +1.73. The ions' largest parts come from the vibrations at 230 cm⁻¹ (+2.11 pm/V, with its kinetic energy 74% on S and 19% on Cu), 240 cm⁻¹ (+0.89 pm/V, with 78% on S and 13% on Cu) and 318 cm⁻¹ (−0.67 pm/V, with 89% on S).", "The electrons' refractive index n at low frequency is 3.051 for light polarised across c and 3.005 along it. A field E changes the refractive index n by −n³rE/2.", "The product n³r reaches 25.2 pm/V, for about the same light and field as r.", "The ratio of n³r to the clamped permittivity along the field reaches 2.05 pm/V, for about the same light and field as r."]}, "run_times": {"this_property": ["r²SCAN DFPT Raman tensors and χ⁽²⁾ with their ground state (8 atoms, 4×4×4 k-mesh, 1,200-point k-mesh for the field's response in a reduced basis): 70 min on 16 vCPUs (Intel Xeon).", "r²SCAN DFPT Γ-point phonons, permittivity and Born charges with their ground state (8 atoms, 245 k-points): 17 min on 16 vCPUs (AMD EPYC).", "r²SCAN DFPT permittivity and Born charges with their ground state (8 atoms, 972 k-points, 7,200-point k-mesh for the field's response in a reduced basis): 9.3 min on 32 vCPUs (AMD EPYC).", "Together these used 28 vCPU-hours."]}}